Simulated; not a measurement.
{"formula": "Ag2MnSnS4", "space_group": "I-42m", "property": "Mössbauer parameters", "of": {"nucleus": "119Sn"}, "method": {"name": "r²SCAN", "program": "dft", "known_error": "In our tests its isomer shifts missed 27 measured ones by 0.12 mm/s on average, and its splittings were typically a quarter off, and too large for tin(II)."}, "notes": ["The parameters are for atoms at rest. Velocities are for the γ ray of 23.87 keV. The splitting has the sign of eQVzz, for the excited level's tabulated quadrupole moment Q of −132 mb (Stone, IAEA, INDC(NDS)-0833, 2021).", "The hyperfine field rests on the calculated magnetic order, leaves out its orbital and dipolar parts, and isn't given as a value. At Sb in Pd₂MnSb it was 15% too large (Phys. Rev. C 13, OSTI 7362589).", "The isomer shift is against CaSnO₃ or SnO₂, from the density at the nucleus by a straight line that is fitted to the measured shifts of 27 sites. How well it ranks similar crystals hasn't been tested.", "Spin–orbit coupling is left out, which can move the gradients at and beside Sn. In our tests it moved some heavy elements' by next to nothing, and Bi's in Bi₂Se₃ by over half.", "The gradients are those of the magnetic state, whose order, uneven filling of the orbitals or slight distortion can give a site a gradient or an asymmetry that the structure's symmetry forbids.", "The remaining notes are on the crystal's structure and ground state.", "r²SCAN can choose the wrong magnetic order, or give one to a crystal that really has none."], "caution": "The crystal's structure or ground state is in some doubt; see the notes after the results.", "values": {"sites": {"Sn": {"isomer_shift_mm_per_s": 1.44, "quadrupole_splitting_mm_per_s": -0.15, "Vzz_1e21_V_per_m2": 1.78, "asymmetry": 0.05, "Vzz_axis": "along c", "contact_hyperfine_field_T": null}}}, "structure": {"cell": {"a": 5.613, "c": 11.971}, "sites": [["Ag", "4d", 0, 0.5, 0.25], ["Mn", "2a", 0, 0, 0], ["Sn", "2b", 0, 0, 0.5], ["S", "8i", 0.2502, 0.2502, 0.1165]], "relaxed_in": "r²SCAN", "starting_structure": "a calculated one from the Alexandria database"}, "ground_state": {"method": "r²SCAN", "program": "dft", "energy_above_hull_meV_per_atom": 13, "magnetic_order": "antiferromagnetic"}, "notes_on_the_results": {"notes": ["At Sn the calculation gives a contact hyperfine field of zero.", "By Löwdin's projections, Sn's valence shell holds 1.19 s and 1.95 p electrons, of which the p orbital along the axis of Vzz holds 0.63 electrons, and the two across it 0.66 each on average. These counts move charge from anions to cations, so they compare only between sites with like neighbours, and to about 0.03 electron. In our tests an imbalance of under 0.2 electron followed the gradient poorly. In a few test crystals an s electron was worth about +3.6 mm/s of shift, and a p electron −0.4.", "The remaining notes are on the crystal's structure and ground state.", "The crystal lies 13 meV per atom above another structure of this formula, one built by analogy with a form of Ag₂ZnSnS₄, in space group I-4.", "Without a U, the gap in r²SCAN of a compound with moments on an open d shell can be several times too narrow."]}, "run_times": {"this_property": ["r²SCAN single point with electric field gradients (16 atoms, 128 k-points, spin-polarised): 55 s on 16 vCPUs (AMD EPYC).", "r²SCAN single point (16 atoms, 128 k-points, spin-polarised): 69 s on 16 vCPUs (AMD EPYC).", "Together these used 33 vCPU-minutes."]}}